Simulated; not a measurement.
{"formula": "NiTeO4", "space_group": "P2/m", "property": "magnetic ground state among collinear orders", "method": {"name": "r²SCAN+U+rVV10 (U = 2.4 eV on Ni)", "program": "dft", "known_error": "On oxides and halides with a U in our tests, it told rightly whether a magnet has a net moment or is an antiferromagnet in 158 of 184, missed measured ordered moments by 0.3 μB on average, and gave an order to 10 of 11 that really have none. Its competing phases and elements may have used any of our builds. Put on one zero, their energies agreed within 0.13 meV per atom in nine of ten, but about one magnetic run in fifty ended in another state."}, "notes": ["The moments are spins alone, and a site's is that within a sphere whose radius is about 0.4 of its atom's shortest bond.", "A label such as O1 counts that element's sites, in the structure's order.", "The values with spin–orbit coupling rest on a further run, with no atom moved and the spins started along c. All the others leave it out.", "In our tests on oxides of divalent Mn or Ni, the gap in r²SCAN with a U was mostly too narrow, by up to 1.8 eV."], "caution": "Some of these results are doubtful; see the notes after them.", "structure": {"cell": {"a": 4.706, "b": 3.061, "c": 5.292, "beta": 110.82}, "sites": [["Ni", "1a", 0, 0, 0], ["Te", "1f", 0, 0.5, 0.5], ["O", "2m", 0.2397, 0, 0.7201], ["O", "2n", 0.2062, 0.5, 0.2553]], "relaxed_in": "r²SCAN+U+rVV10 (U = 2.4 eV on Ni)", "starting_structure": "a calculated one from the Alexandria database"}, "values": {"magnetic_order": "antiferromagnetic", "kind_of_order_is_decided_in_this_method": true, "net_moment_μB_per_formula_unit": 0.0, "site_moments_μB": {"Ni": [1.69, -1.69], "O1": [0.03, -0.03], "O2": [0.08, -0.08]}, "with_spin_orbit": {"sizes_of_spin_moments_μB": {"Ni": 1.69}}, "without_it_on_the_same_k_points": {"sizes_of_spin_moments_μB": {"Ni": 1.69}}, "list_of_orders": [{"order": "the ground state's order (spins opposed in none of the Ni–Ni pairs at 3.06 Å, all at 4.71 Å and all at 5.29 Å)", "energy_meV_per_magnetic_atom": -5.5}, {"order": "spins opposed in none of the Ni–Ni pairs at 3.06 Å, none at 4.71 Å and all at 5.29 Å", "energy_meV_per_magnetic_atom": -5.4}, {"order": "spins opposed in all of the Ni–Ni pairs at 3.06 Å, none at 4.71 Å and none at 5.29 Å", "energy_meV_per_magnetic_atom": -1.9}, {"order": "spins opposed in all of the Ni–Ni pairs at 3.06 Å, all at 4.71 Å and none at 5.29 Å", "energy_meV_per_magnetic_atom": -1.9}, {"order": "parallel spins", "energy_meV_per_magnetic_atom": 0}]}, "ground_state": {"method": "r²SCAN+U+rVV10", "program": "dft", "energy_above_hull_meV_per_atom": 159}, "notes_on_the_results": {"notes": ["By their coarse meshes of k-points, the list's energies can be several meV off.", "The crystal lies 159 meV per atom above another structure of this formula, one from the Materials Project in space group P2_1/c.", "Spins are parallel out to 3.06 Å, and opposed in all of the Ni–Ni pairs at 4.71 Å and in all at 5.29 Å. The spins form alternating (1 0 −1) layers, 4.1 Å apart.", "This is the lowest state found from 14 collinear starts. The list's distances and energies, per Ni, are from rougher runs with fewer k-points, on the structure relaxed from parallel spins. With the two compared states relaxed and with the full k-points, this state lies 5.5 meV per Ni below parallel spins. The list leaves out further states, from −1.7 up."]}}